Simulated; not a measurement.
{"formula": "GdWO4Cl", "space_group": "C2/m", "property": "Bader charges", "method": {"name": "r²SCAN, with Bader's analysis of the density", "program": "our DFT code", "known_error": "In our tests on over 100 crystals, our DFT code's and VASP's mean charges of an element differed by 0.01 e in the median, and by about 0.3 e at most, in perchlorates, where our DFT code's match a calculation with all the electrons."}, "notes": ["Sites are numbered by element in the order of the structure's list, and are given only where an element's atoms differ by 0.05 e or more.", "A Bader charge is not an oxidation state: in a salt it's usually smaller, and in an alloy it also counts how the atoms share the space.", "Our own script averages the atoms' charges, and gives any maximum of the density on a bond between two like atoms of a non-metal or metalloid to those atoms.", "The values leave out spin–orbit coupling.", "The remaining notes are on the crystal's structure and ground state.", "In a wide-gap oxide of Ti, V, Nb, Ta, Mo or W, the gap in r²SCAN is typically 0 to 15% below the measured edge of absorption, by our tests.", "r²SCAN can choose the wrong magnetic order, or give one to a crystal that really has none."], "caution": "The crystal's structure or ground state is in some doubt; see the notes after the results.", "structure": {"cell": {"a": 10.356, "b": 7.347, "c": 6.916, "beta": 107.36}, "sites": [["Gd", "4i", 0.2227, 0, 0.1154], ["W", "4i", 0.3632, 0, 0.7338], ["O", "4i", 0.2968, 0, 0.4686], ["O", "4i", 0.4582, 0, 0.1968], ["O", "8j", 0.1987, 0.3114, 0.155], ["Cl", "4i", 0.0106, 0, 0.764]], "relaxed_in": "r²SCAN", "starting_structure": "a calculated one from the Materials Project"}, "values": {"mean_charges_e": {"Gd": 2.26, "W": 3.0, "O": -1.13, "Cl": -0.74}, "charges_of_unlike_sites_e": {"O1": -1.09, "O2": -1.11, "O3": -1.16}, "mean_basin_volumes_Å3": {"Gd": 14.5, "W": 11.5, "O": 16.5, "Cl": 31.4}}, "ground_state": {"method": "r²SCAN", "program": "our DFT code", "energy_above_hull_meV_per_atom": 0, "magnetic_order": "antiferromagnetic", "kind_of_order_is_decided_in_this_method": false}, "notes_on_the_results": {"notes": ["The remaining notes are on the crystal's structure and ground state.", "The magnetic order is undecided, since the lowest states are too close to rank with confidence.", "The gap depends on the order: in r²SCAN and on the same k-points, another state, with a net moment of 7.0 μB per formula unit, has a gap that is 0.07 eV narrower."]}, "run_times": {"this_property": ["Our DFT code, r²SCAN single point with Bader charges (14 atoms, 180 k-points, spin-polarised): 45 s on 16 vCPUs (AMD EPYC)."]}}